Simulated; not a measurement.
{"material": "Bi(0001) on Si₂N₂O(010) (sinoite structure)", "family": "metal films on covalent crystals", "design": {"metal": "Bi(0001)", "substrate": "Si2N2O(010)"}, "interface": "Bi(0001) on Si₂N₂O(010) (sinoite structure)", "metal_structure": "α-arsenic", "model": "A clean film on a clean face, at 0 K. It is strained to a common cell with at least six of its atoms to a layer, and never to a smaller one or a multiple of that, even where the two lattices match, so it usually meets the face at many different sites. The work of adhesion is the work to part them, or twice the metal's surface energy if that is less. The contact angle follows from it by the Young–Dupré equation.", "method": "r²SCAN+rVV10 with PAW at 450 eV, in the DFT code. The learned potential PET-MAD searched for the face's reconstruction and the film's placing, and DFT relaxed the lowest that it found, with the ceramic's lower half held and the film's outer layers rigid. There is no dipole correction. Each material's crystal and surface energy, and an insulator's band edges, were calculated once beforehand, and aren't among this design's timed runs.", "check_against_measurements": {"summary": "This method failed its check. The work of adhesion was compared with published wetting, mostly read at second hand. Nearly all is of liquid drops, whose works were divided by 0.78, the median ratio of the liquids' measured tensions to the calculated surface energies. On 27 pairs, changes were 0.65 J/m² off, where 0.45 was allowed and predicting none gives 0.61, and the values were 0.7 J/m² too high on average, perhaps because the measured faces were oxidised. Changes of metal on one crystal were 0.44 off, against 0.70, and changes of crystal 0.92, against 0.36. The angle was not scored, and the height and the barrier are unchecked. Only six of the listed crystals were compared, and no film of Sb, Bi or a compound.", "properties": {}}, "known_limit": "The work to part is the strained film's, while the metal's surface energy is the unstrained one. The contact angle, the cap on the work of adhesion and any interface energy therefore mix the two, and may be biased where the strain changes the film's area by over 5%, as it does in this cell. The size of that bias wasn't calculated.", "warnings": ["To fit the cell, the film is strained by over 7% in one direction, far more than a thick film would hold. The work to part is that strained film's, while the metal's surface energy, which sets the contact angle and caps the work of adhesion, is the unstrained one.", "There is no spin–orbit coupling, which weakens the bonds of metallic bismuth, and lowers the conduction edge of a compound of lead or bismuth."], "work_of_adhesion_J_per_m2": 0.46, "work_to_part_J_per_m2": 0.46, "work_to_part_before_sides_relax_J_per_m2": 0.89, "work_to_part_by_PET_MAD_J_per_m2": 0.22, "given_back_as_sides_relax_J_per_m2": {"film": 0.12, "ceramic": 0.31}, "contact_angle_degrees": 61, "metal_surface_energy_J_per_m2": 0.31, "ceramic_surface_energy_mean_of_both_faces_J_per_m2": 2.42, "first_layer_above_highest_ceramic_atom_angstrom": 2.21, "first_layer_to_nearest_ceramic_atom": {"Bi–N": {"least_angstrom": 2.43, "mean_angstrom": 3.07, "film_atoms": 8, "film_atoms_near_the_least": 2, "near_means_within_angstrom": 0.35}, "Bi–Si": {"least_angstrom": 2.74, "mean_angstrom": 3.23, "film_atoms": 8, "film_atoms_near_the_least": 5, "near_means_within_angstrom": 0.35}, "Bi–O": {"least_angstrom": 3.15, "mean_angstrom": 3.4, "film_atoms": 8, "film_atoms_near_the_least": 6, "near_means_within_angstrom": 0.35}}, "in_the_top_angstrom_of_a_cell_of_the_bare_face": "2 N, 2 O and 2 Si", "area_angstrom2": 128.9, "film_principal_strains": [-0.0193, -0.0718], "angle_as_laid_between_film_shortest_in_plane_bond_and_face_shortest_repeat_degrees": 31.4, "k_mesh": [3, 2, 1], "electron_barrier_with_HSE06_edges_eV": 3.9, "ceramic_HSE06_gap_on_its_mesh_eV": 6.68, "barrier_range_over_the_middle_atoms_eV": 0.53, "barrier_definition": "The bulk's HSE06 conduction edge, lined up on the electrostatic potential at the slab's middle atoms, less the slab's r²SCAN+rVV10 Fermi level. The range is the span of those atoms' line-ups. That span is between single sites of a thin, relaxed slab, and isn't the mean's error. In 173 test designs the innermost atoms alone moved the mean by at most about 0.25 eV.", "bulk_HSE06_and_r2SCAN_edges_seconds_on_16_CPUs": 11, "crystals": ["Si₂N₂O is indexed in Cmc21, with a = 8.867 Å, b = 5.481 Å, c = 4.845 Å, as DFT relaxed it. It started from the Crystallography Open Database's entry 2000185, which PET-MAD relaxed first.", "Bi is indexed in R-3m, with a = 4.521 Å, c = 12.034 Å, as DFT relaxed it. It started from the Crystallography Open Database's entry 9009658, which PET-MAD relaxed first."], "structure_relaxed_by_PET_MAD": {"cell_angstrom": [[-8.867, 0.0, 0.0], [0.0, -14.535, 0.0], [0.0, 0.0, 30.553]], "elements": ["N", "N", "N", "N", "N", "N", "Si", "Si", "Si", "Si", "Si", "Si", "O", "O", "O", "O", "O", "O", "Si", "Si", "Si", "Si", "Si", "Si", "N", "N", "N", "N", "N", "N", "N", "N", "N", "N", "N", "N", "Si", "Si", "Si", "Si", "Si", "Si", "O", "O", "O", "O", "O", "O", "Si", "Si", "Si", "Si", "Si", "Si", "N", "N", "N", "N", "N", "N", "N", "N", "N", "N", "N", "N", "Si", "Si", "Si", "Si", "Si", "Si", "O", "O", "O", "O", "O", "O", "Si", "Si", "Si", "Si", "Si", "Si", "N", "N", "N", "N", "N", "N", "Bi", "Bi", "Bi", "Bi", "Bi", "Bi", "Bi", "Bi", "Bi", "Bi", "Bi", "Bi", "Bi", "Bi", "Bi", "Bi", "Bi", "Bi", "Bi", "Bi", "Bi", "Bi", "Bi", "Bi", "Bi", "Bi", "Bi", "Bi", "Bi", "Bi", "Bi", "Bi", "Bi", "Bi", "Bi", "Bi", "Bi", "Bi", "Bi", "Bi", "Bi", "Bi", "Bi", "Bi", "Bi", "Bi", "Bi", "Bi"], "positions_angstrom": [[-6.323, -5.568, 5.5], [-6.323, -0.723, 5.5], [-6.323, -10.413, 5.5], [-2.544, -5.568, 5.5], [-2.544, -0.723, 5.5], [-2.544, -10.413, 5.5], [-5.902, -7.06, 5.893], [-5.902, -2.215, 5.893], [-5.902, -11.905, 5.893], [-2.966, -7.06, 5.892], [-2.966, -2.215, 5.892], [-2.966, -11.905, 5.892], [-4.434, -7.669, 5.568], [-4.434, -2.824, 5.568], [-4.434, -12.514, 5.568], [-0.0, -4.967, 6.425], [-0.0, -0.122, 6.425], [-0.0, -9.812, 6.425], [-7.265, -9.708, 6.689], [-7.265, -4.863, 6.689], [-7.265, -0.018, 6.689], [-1.602, -9.708, 6.689], [-1.602, -4.863, 6.689], [-1.602, -0.018, 6.689], [-6.849, -8.028, 6.904], [-6.849, -3.183, 6.904], [-6.849, -12.873, 6.904], [-2.018, -8.028, 6.904], [-2.018, -3.183, 6.904], [-2.018, -12.872, 6.904], [-1.917, -5.59, 8.267], [-1.917, -0.745, 8.267], [-1.917, -10.435, 8.267], [-6.95, -5.59, 8.267], [-6.95, -0.745, 8.267], [-6.95, -10.435, 8.267], [-1.562, -7.266, 8.415], [-1.562, -2.42, 8.415], [-1.562, -12.11, 8.415], [-7.304, -7.265, 8.415], [-7.304, -2.42, 8.415], [-7.304, -12.11, 8.415], [0.0, -7.532, 8.77], [0.0, -2.687, 8.77], [0.0, -12.377, 8.77], [-4.44, -5.16, 9.27], [-4.395, -0.226, 9.024], [-4.441, -9.953, 9.21], [-2.856, -9.674, 9.504], [-2.857, -4.855, 9.523], [-2.849, -14.536, 9.487], [-6.021, -9.669, 9.515], [-6.024, -4.862, 9.532], [-5.935, -14.545, 9.415], [-2.514, -7.998, 9.654], [-2.546, -3.163, 9.62], [-2.504, -12.864, 9.628], [-6.37, -7.999, 9.663], [-6.318, -3.168, 9.603], [-6.385, -12.894, 9.657], [-6.491, -5.595, 11.067], [-6.274, -0.742, 10.946], [-6.433, -10.454, 11.018], [-2.416, -5.593, 11.057], [-2.58, -0.729, 11.03], [-2.441, -10.457, 11.002], [-6.063, -7.284, 11.254], [-6.036, -2.446, 11.17], [-5.998, -12.1, 11.18], [-2.838, -7.283, 11.242], [-2.866, -2.427, 11.182], [-2.829, -12.124, 11.153], [-4.45, -7.384, 11.479], [-4.452, -2.686, 11.513], [-4.421, -12.279, 11.457], [-0.031, -5.23, 12.388], [-0.025, -0.136, 11.429], [-0.016, -10.037, 12.181], [-7.31, -9.604, 12.238], [-7.38, -4.656, 12.19], [-7.389, -14.247, 11.656], [-1.585, -9.592, 12.212], [-1.54, -4.666, 12.188], [-1.519, -14.457, 12.141], [-6.914, -8.041, 12.483], [-7.106, -3.05, 12.29], [-6.905, -12.88, 12.383], [-1.978, -8.032, 12.466], [-1.827, -3.062, 12.336], [-1.958, -12.864, 12.388], [-13.539, -8.331, 14.913], [-9.102, -8.069, 15.131], [-11.357, -4.645, 14.988], [-13.559, -0.736, 14.302], [-6.799, -4.522, 15.027], [-9.51, -1.238, 14.348], [-11.036, -11.515, 14.321], [-6.93, -11.442, 14.471], [-11.311, -9.313, 16.765], [-6.879, -9.335, 16.762], [-9.075, -5.538, 16.746], [-11.656, -1.941, 16.326], [-13.521, -5.897, 16.649], [-6.841, -1.724, 16.155], [-9.051, -13.09, 15.931], [-13.399, -12.685, 15.841], [-13.56, -10.39, 19.429], [-9.127, -10.39, 19.429], [-11.344, -6.756, 19.429], [-13.56, -3.122, 19.429], [-6.91, -6.756, 19.429], [-9.127, -3.122, 19.429], [-11.344, 0.511, 19.429], [-6.91, 0.511, 19.429], [-13.56, -7.967, 21.041], [-9.127, -7.967, 21.041], [-11.344, -4.334, 21.041], [-13.56, -0.7, 21.041], [-6.91, -4.334, 21.041], [-9.127, -0.7, 21.041], [-11.344, -11.601, 21.041], [-6.91, -11.601, 21.041], [-11.344, -9.178, 23.44], [-6.91, -9.178, 23.44], [-9.127, -5.545, 23.44], [-11.344, -1.911, 23.44], [-13.56, -5.545, 23.44], [-6.91, -1.911, 23.44], [-9.127, -12.812, 23.44], [-13.56, -12.812, 23.44], [-13.56, -10.39, 25.053], [-9.127, -10.39, 25.053], [-11.344, -6.756, 25.053], [-13.56, -3.122, 25.053], [-6.91, -6.756, 25.053], [-9.127, -3.122, 25.053], [-11.344, 0.511, 25.053], [-6.91, 0.511, 25.053]]}, "structure_relaxed_by_DFT": {"cell_angstrom": [[-8.867, 0.0, 0.0], [0.0, -14.535, 0.0], [0.0, 0.0, 30.553]], "elements": ["N", "N", "N", "N", "N", "N", "Si", "Si", "Si", "Si", "Si", "Si", "O", "O", "O", "O", "O", "O", "Si", "Si", "Si", "Si", "Si", "Si", "N", "N", "N", "N", "N", "N", "N", "N", "N", "N", "N", "N", "Si", "Si", "Si", "Si", "Si", "Si", "O", "O", "O", "O", "O", "O", "Si", "Si", "Si", "Si", "Si", "Si", "N", "N", "N", "N", "N", "N", "N", "N", "N", "N", "N", "N", "Si", "Si", "Si", "Si", "Si", "Si", "O", "O", "O", "O", "O", "O", "Si", "Si", "Si", "Si", "Si", "Si", "N", "N", "N", "N", "N", "N", "Bi", "Bi", "Bi", "Bi", "Bi", "Bi", "Bi", "Bi", "Bi", "Bi", "Bi", "Bi", "Bi", "Bi", "Bi", "Bi", "Bi", "Bi", "Bi", "Bi", "Bi", "Bi", "Bi", "Bi", "Bi", "Bi", "Bi", "Bi", "Bi", "Bi", "Bi", "Bi", "Bi", "Bi", "Bi", "Bi", "Bi", "Bi", "Bi", "Bi", "Bi", "Bi", "Bi", "Bi", "Bi", "Bi", "Bi", "Bi"], "positions_angstrom": [[-6.323, -5.568, 5.5], [-6.323, -0.723, 5.5], [-6.323, -10.413, 5.5], [-2.544, -5.568, 5.5], [-2.544, -0.723, 5.5], [-2.544, -10.413, 5.5], [-5.902, -7.06, 5.893], [-5.902, -2.215, 5.893], [-5.902, -11.905, 5.893], [-2.966, -7.06, 5.892], [-2.966, -2.215, 5.892], [-2.966, -11.905, 5.892], [-4.434, -7.669, 5.568], [-4.434, -2.824, 5.568], [-4.434, -12.514, 5.568], [-0.0, -4.967, 6.425], [-0.0, -0.122, 6.425], [-0.0, -9.812, 6.425], [-7.265, -9.708, 6.689], [-7.265, -4.863, 6.689], [-7.265, -0.018, 6.689], [-1.602, -9.708, 6.689], [-1.602, -4.863, 6.689], [-1.602, -0.018, 6.689], [-6.849, -8.028, 6.904], [-6.849, -3.183, 6.904], [-6.849, -12.873, 6.904], [-2.018, -8.028, 6.904], [-2.018, -3.183, 6.904], [-2.018, -12.872, 6.904], [-1.917, -5.59, 8.267], [-1.917, -0.745, 8.267], [-1.917, -10.435, 8.267], [-6.95, -5.59, 8.267], [-6.95, -0.745, 8.267], [-6.95, -10.435, 8.267], [-1.562, -7.266, 8.415], [-1.562, -2.42, 8.415], [-1.562, -12.11, 8.415], [-7.304, -7.265, 8.415], [-7.304, -2.42, 8.415], [-7.304, -12.11, 8.415], [0.0, -7.532, 8.77], [0.0, -2.687, 8.77], [0.0, -12.377, 8.77], [-4.441, -5.18, 9.263], [-4.394, -0.237, 9.011], [-4.443, -9.967, 9.212], [-2.861, -9.678, 9.499], [-2.862, -4.856, 9.518], [-2.853, -14.537, 9.486], [-6.022, -9.674, 9.514], [-6.021, -4.862, 9.529], [-5.932, -14.541, 9.41], [-2.52, -8.001, 9.651], [-2.555, -3.163, 9.611], [-2.503, -12.865, 9.631], [-6.368, -8.001, 9.663], [-6.312, -3.17, 9.595], [-6.37, -12.886, 9.649], [-6.501, -5.59, 11.063], [-6.274, -0.745, 10.935], [-6.45, -10.464, 11.014], [-2.405, -5.597, 11.044], [-2.585, -0.738, 11.028], [-2.423, -10.464, 10.991], [-6.066, -7.278, 11.254], [-6.034, -2.448, 11.158], [-5.996, -12.112, 11.188], [-2.846, -7.279, 11.235], [-2.875, -2.435, 11.176], [-2.823, -12.134, 11.165], [-4.453, -7.373, 11.504], [-4.456, -2.708, 11.52], [-4.415, -12.266, 11.477], [-0.03, -5.224, 12.441], [-0.022, -0.166, 11.495], [-0.02, -10.07, 12.291], [-7.313, -9.611, 12.235], [-7.382, -4.647, 12.204], [-7.38, -14.267, 11.682], [-1.572, -9.585, 12.18], [-1.537, -4.668, 12.186], [-1.535, -14.47, 12.154], [-6.929, -8.045, 12.475], [-7.114, -3.039, 12.278], [-6.892, -12.896, 12.396], [-1.974, -8.034, 12.459], [-1.833, -3.07, 12.328], [-1.962, -12.879, 12.409], [-13.523, -8.377, 14.921], [-9.097, -8.017, 15.103], [-11.408, -4.712, 14.936], [-13.585, -0.686, 14.24], [-6.773, -4.621, 15.0], [-9.503, -1.231, 14.394], [-11.088, -11.494, 14.385], [-6.934, -11.444, 14.537], [-11.274, -9.348, 16.752], [-6.901, -9.322, 16.758], [-9.099, -5.511, 16.734], [-11.743, -1.982, 16.247], [-13.517, -5.97, 16.669], [-6.794, -1.801, 16.106], [-9.086, -13.073, 15.955], [-13.412, -12.691, 15.894], [-13.56, -10.364, 19.27], [-9.126, -10.364, 19.27], [-11.343, -6.731, 19.27], [-13.56, -3.097, 19.27], [-6.909, -6.731, 19.27], [-9.126, -3.097, 19.27], [-11.343, 0.537, 19.27], [-6.909, 0.537, 19.27], [-13.56, -7.942, 20.883], [-9.126, -7.942, 20.883], [-11.343, -4.308, 20.883], [-13.56, -0.674, 20.883], [-6.909, -4.308, 20.883], [-9.126, -0.674, 20.883], [-11.343, -11.576, 20.883], [-6.909, -11.576, 20.883], [-11.343, -9.153, 23.281], [-6.909, -9.153, 23.281], [-9.126, -5.519, 23.281], [-11.343, -1.886, 23.281], [-13.56, -5.519, 23.281], [-6.909, -1.886, 23.281], [-9.126, -12.787, 23.281], [-13.56, -12.787, 23.281], [-13.56, -10.364, 24.894], [-9.126, -10.364, 24.894], [-11.343, -6.731, 24.894], [-13.56, -3.097, 24.894], [-6.909, -6.731, 24.894], [-9.126, -3.097, 24.894], [-11.343, 0.537, 24.894], [-6.909, 0.537, 24.894]]}, "run_times": ["search of a film's placings with PET-MAD (138 atoms): 136 s on 16 vCPUs (AMD EPYC).", "r²SCAN+rVV10 relaxation of a slab, 5 runs (48 to 138 atoms): 63 to 862 s each on 16 vCPUs (AMD EPYC, Intel Xeon).", "r²SCAN+rVV10 levels of a slab (138 atoms): 177 s on 16 vCPUs (AMD EPYC)."]}